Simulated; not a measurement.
{"formula": "Na2PtO3", "space_group": "C2/c", "property": "lattice thermal conductivity", "of": {"temperature_K": 600}, "method": {"name": "the phonons' Boltzmann equation with three-phonon, four-phonon and isotope scattering, and wave-like tunnelling between branches, on forces from r²SCAN", "program": "The DFT code, phono3py 4.13 and FourPhonon 1.3, with our own scripts for the force constants", "known_error": "In our test of r²SCAN near 300 K on 44 crystals that are bonded in three dimensions, it lay typically 13% above single crystals' measured values and 50% above polycrystals', and one in ten was off by a factor of 2."}, "notes": ["The conductivity is a mean over directions, for the perfect lattice as it is at 0 K, whether or not that survives to this temperature.", "The force constants were fitted to the forces in 70 randomly displaced supercells, with Born charges found by perturbation theory with r²SCAN.", "The strongest bonds set the cubic forces' share, which says little of a loosely held atom.", "The carriers' medians are weighted by the heat that each mode carries, and that of the free path needn't be the product of the other two. These medians follow whichever modes still carry the heat, so more scattering can raise them.", "The carriers' speed along a direction is only its part that way, and the figures that name no direction are of the mean.", "Branches are counted from the lowest at each wavevector.", "The phonons' mesh has 210 wavevectors, and a listed mode's share of the heat is that of all its equivalent wavevectors together. The modes nearest Γ also stand for the longer waves that the mesh misses, so their shares, and those of the lowest frequencies, depend on the mesh. The four-phonon rates are sampled at random, so the lifetime and share of a mode that is scattered mostly that way can be far off.", "Tunnelling between branches is in the conductivity, and is left out of the shares of the heat and of the medians.", "An element's sites are numbered in the order in which the structure lists them.", "Wavevectors q are in the reciprocal axes of the conventional cell.", "The values leave out spin–orbit coupling.", "The remaining notes are on the crystal's structure and ground state.", "A real form can lie above another if it is made at high pressure or temperature. DFT can also misrank two forms, as r²SCAN puts rutile above anatase, and hcp Co above bcc.", "In our tests on compounds of Rh, Ir, Pd, Pt or Au with oxygen or a halogen, the gap in r²SCAN was typically 30 to 50% narrower than HSE06's, which may itself be too wide."], "values": {"conductivity_W_per_m_K": 4.6, "conductivity_by_axis_W_per_m_K": {"a": 5.8, "b": 5.9, "c": 2.2}, "principal_conductivities_W_per_m_K": [2.1, 5.8, 5.9], "isotopically_pure_conductivity_W_per_m_K": 4.6, "conductivity_in_100_nm_grains_W_per_m_K": 3.9, "conductivity_by_axis_within_one_100_nm_grain_W_per_m_K": {"a": 5.0, "b": 5.0, "c": 1.8}, "frequency_below_which_heat_is_carried_in_100_nm_grains_cm-1": {"50%": 90, "90%": 189}, "percent_of_heat_by_the_lowest_three_branches_in_100_nm_grains": 50, "lattice_thermal_diffusivity_mm2_per_s": 1.3, "isochoric_heat_capacity_MJ_per_m3_K": 3.47, "heat_carriers": {"median_free_path_nm": 17, "median_speed_km_per_s": 2.9, "median_lifetime_ps": 5.3, "percent_of_heat_capacity_that_carries_half_the_heat": 1.8}, "heat_carriers_along_the_best_direction": {"median_speed_km_per_s": 2.5, "median_lifetime_ps": 5.3, "percent_of_heat_capacity_that_carries_half_the_heat": 1.0}, "heat_carriers_along_the_worst_direction": {"median_speed_km_per_s": 1.7, "median_lifetime_ps": 7.0, "percent_of_heat_capacity_that_carries_half_the_heat": 0.48}, "frequency_below_which_heat_is_carried_cm-1": {"50%": 85, "90%": 159}, "percent_of_heat_by_frequency_cm-1": {"0 to 50": 16, "50 to 75": 22, "75 to 100": 28, "100 to 125": 18, "125 to 150": 5, "150 to 175": 2, "175 to 200": 2, "200 to 225": 2, "225 to 250": 1, "over 250": 4}, "percent_of_heat_by_branch": {"1": 21, "2": 18, "3": 15, "4": 10, "5": 15, "6": 9, "7 to 72": 13}, "modes_that_carry_the_most_heat": [{"branch": 3, "at": "q = (1/7, 1/5, 0)", "equivalent_wavevectors": 4, "frequency_cm-1": 62, "speed_km_per_s": 5.4, "lifetime_ps": 9.2, "percent_of_heat": 2.8}, {"branch": 2, "at": "q = (1/7, 2/5, −1/3)", "equivalent_wavevectors": 4, "frequency_cm-1": 53, "speed_km_per_s": 3.0, "lifetime_ps": 25, "percent_of_heat": 2.0}, {"branch": 3, "at": "q = (0, 1/5, 0)", "equivalent_wavevectors": 2, "frequency_cm-1": 40, "speed_km_per_s": 5.6, "lifetime_ps": 13, "percent_of_heat": 1.9}, {"branch": 3, "at": "q = (0, 0, 1/3)", "equivalent_wavevectors": 2, "frequency_cm-1": 47, "speed_km_per_s": 4.0, "lifetime_ps": 12, "percent_of_heat": 1.6}, {"branch": 4, "at": "q = (1/7, 2/5, 0)", "equivalent_wavevectors": 4, "frequency_cm-1": 90, "speed_km_per_s": 5.0, "lifetime_ps": 6.3, "percent_of_heat": 1.4}, {"branch": 3, "at": "q = (1/7, 0, 0)", "equivalent_wavevectors": 2, "frequency_cm-1": 50, "speed_km_per_s": 5.5, "lifetime_ps": 6.8, "percent_of_heat": 1.4}, {"branch": 2, "at": "q = (1/7, 1/5, −1/3)", "equivalent_wavevectors": 4, "frequency_cm-1": 42, "speed_km_per_s": 2.9, "lifetime_ps": 14, "percent_of_heat": 1.3}, {"branch": 1, "at": "q = (1/7, 1/5, 1/3)", "equivalent_wavevectors": 4, "frequency_cm-1": 48, "speed_km_per_s": 3.0, "lifetime_ps": 15, "percent_of_heat": 1.3}], "heat_capacity_weighted_anharmonic_linewidth_percent_of_frequency": 2.9, "that_linewidth_without_four_phonon_scattering_percent": 1.4, "cubic_forces_at_classical_thermal_displacements_percent_of_harmonic": 23, "four_phonon_percent_of_heat_carrying_phonons_scattering": 16, "tunnelling_percent_of_conductivity": 11}, "structure": {"cell": {"a": 5.432, "b": 9.411, "c": 10.655, "beta": 99.92}, "sites": [["Na", "4c", 0.25, 0.25, 0], ["Na", "4e", 0, 0.5848, 0.25], ["Na", "8f", 0.239, 0.4202, 0.4999], ["Pt", "4e", 0, 0.2506, 0.25], ["Pt", "4e", 0, 0.9176, 0.25], ["O", "8f", 0.1037, 0.0843, 0.1454], ["O", "8f", 0.1451, 0.2354, 0.6453], ["O", "8f", 0.1449, 0.4043, 0.1455]], "relaxed_in": "r²SCAN", "starting_structure": "a measured one from the Crystallography Open Database"}, "ground_state": {"method": "r²SCAN", "program": "dft", "energy_above_hull_meV_per_atom": 6, "magnetic_order": "none"}, "notes_on_the_results": {"notes": ["The direction of the lowest principal value lies along the normal to a and b.", "The conductivity would be 25% higher without four-phonon scattering, and unchanged in the relaxation-time approximation.", "Our own correction for the longest sound waves, which phono3py's mesh samples poorly, gives 8% of the conductivity.", "The grains' walls are taken to scatter every phonon. The conductivity in grains includes 0.51 W/(m K) of tunnelling, which was calculated again with the walls' scattering added to the modes' widths. The values by axis within one grain include tunnelling.", "Tunnelling isn't calculated again for the mean values without four-phonon scattering and with one isotope of each element, but is held at 0.51 W/(m K).", "By the fitted force constants, the lowest optical mode at Γ is 62 cm⁻¹, moving the atoms mostly along a, with 80% of its kinetic energy on Pt (40% on Pt1 and 40% on Pt2) and 16% on O; and the lowest mode of the waves that double the cell, at q = (0, 0, 1/2), is 42 cm⁻¹, moving the atoms mostly along a, with 72% of its kinetic energy on Pt (36% on Pt1 and 36% on Pt2), 16% on O and 12% on Na. A mode can be low because its atoms are heavy, so these shares needn't show which atom is held most loosely.", "A separate calculation of its harmonic spectrum, by frozen waves, found no imaginary mode at its own wavevectors.", "The remaining notes are on the crystal's structure and ground state.", "The crystal lies 6 meV per atom above another structure of this formula, a measured one (COD 1539411) in space group Fddd."]}, "run_times": {"this_property": ["Drawing of randomly displaced supercells: 2 s on 4 vCPUs (Intel Xeon).", "r²SCAN single point, 74 runs: from 6 s (72 atoms, 2×2×2 k-mesh) to 94 s (120 atoms, 2×2×2 k-mesh) on 16 vCPUs, summing to 19 min.", "r²SCAN DFPT permittivity and Born charges with their ground state (24 atoms, 60 k-points, further k-points of its own for the field's response): 17 s on 16 vCPUs (AMD EPYC).", "phono3py and FourPhonon, phonon Boltzmann transport with three-phonon scattering and randomly sampled four-phonon processes, after a fit of force constants to given forces (24 atoms, 210 three-phonon q-points): 5.6 min on 16 vCPUs (AMD EPYC).", "Together these used 6.7 vCPU-hours."]}}